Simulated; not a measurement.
{"formula": "K2SO4", "space_group": "Pnma", "property": "the optical frequencies, with the atoms that move in each", "method": {"name": "lattice dynamics at Γ, starting from the crystal as relaxed in LAK", "program": "VASP 6.6.1", "run_in": "LAK", "as_run": ["VASP calculated the vibrations at Γ from displacements in LAK, for the relaxed crystal."], "in_general": "The harmonic frequencies at the zone centre of the primitive cell are calculated in the ground state's own method and magnetic order, for a metal or an insulator. They leave out the longitudinal shift, anharmonicity and the rest of the zone, so they can't show that a crystal is stable. Against 15 or more crystals' measurements, r²SCAN's and HSE06's highest frequency was typically 2 or 3% off, more if soft. Our DFT code gives the force constants, or VASP the forces on displaced atoms, from which our own scripts take them. The scripts impose the crystal's symmetry and the acoustic sum rule, and find the modes."}, "notes": ["VASP calculated the vibrations at Γ from displacements in LAK, for the relaxed crystal."], "structure": {"cell": {"a": 7.397, "b": 5.699, "c": 9.96}, "sites": [["K", "4c", 0.0126, 0.25, 0.2028], ["K", "4c", 0.3282, 0.25, 0.9097], ["S", "4c", 0.2661, 0.25, 0.5794], ["O", "4c", 0.2009, 0.25, 0.4381], ["O", "4c", 0.4657, 0.25, 0.5837], ["O", "8d", 0.1955, 0.0374, 0.6478]], "relaxed_in": "LAK", "starting_structure": "a measured one from the Crystallography Open Database"}, "values": {"lowest_optical_vibration_at_Γ_in_cm⁻¹": 45, "highest_vibration_at_Γ_without_the_longitudinal_shift_in_cm⁻¹": 1168}, "notes_on_the_results": {"notes": ["Optical vibrations at Γ in cm⁻¹, each with the element that has the largest share of its kinetic energy: 45 (66% O), 52 (55% O), 75 (42% K), 77 (53% O), 79 (50% O), 88 (88% O), 93 (50% O), 94 (53% O), 95 (82% O), 100 (39% O), 106 (55% O), 107 (89% O), 111 (66% K), 111 (81% K), 112 (91% O), 114 (49% K), 116 (57% K), 121 (63% O), 121 (98% K), 123 (58% K), 123 (79% O), 130 (59% K), 131 (49% O), 133 (48% O), 137 (69% K), 138 (51% K), 143 (44% O), 145 (85% O), 146 (86% K), 146 (89% K), 154 (60% K), 157 (52% K), 158 (47% K), 159 (59% K), 163 (45% K), 164 (49% K), 165 (43% K), 174 (70% K), 176 (65% K), 176 (75% K), 182 (83% K), 186 (61% K), 192 (58% K), 199 (86% K), 202 (77% K), 444 (100% O), 446 (100% O), 447 (100% O), 448 (100% O), 450 (100% O), 453 (100% O), 453 (100% O), 454 (100% O), 607 (76% O), 609 (77% O), 611 (76% O), 611 (76% O), 613 (77% O), 613 (78% O), 614 (77% O), 615 (77% O), 618 (77% O), 618 (80% O), 623 (79% O), 629 (80% O), 983 (100% O), 983 (100% O), 984 (100% O), 984 (100% O), 1090 (55% O), 1102 (56% O), 1104 (55% O), 1104 (55% O), 1105 (55% O), 1107 (55% O), 1109 (55% O), 1119 (56% O), 1141 (56% O), 1143 (55% O), 1165 (54% O), 1168 (55% O). In a polar crystal these are the transverse frequencies.", "Each element's frequency in cm⁻¹, if one of its atoms moved in every primitive cell, all in step, with the other atoms held, as a root mean square over sites and directions: K 143, S 808 and O 606. The root mean square of all the frequencies at Γ, with the three acoustic ones as zero, is 556 cm⁻¹."]}, "run_times": {"this_calculation": ["VASP, LAK forces in one displaced cell for Γ phonons, 26 runs (28 atoms, 24 k-points): 2.3 to 4.8 min each on 16 vCPUs, summing to 82 min."]}}